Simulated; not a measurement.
{"formula": "GaVO3", "space_group": "P6_3/mmc", "property": "surface energy and band edges", "of": {"face": "(1 0 -1 1)", "terminations": ["2 O, with Ga (out of GaO) at 0.45 Å and V at 0.68 Å beneath it as cut", "O (out of GaO), with V at 1.12 Å beneath it as cut"]}, "method": {"name": "r²SCAN+U (U = 1 eV on V) on a slab", "program": "dft"}, "notes": ["The cut isn't flat, but goes round some atoms.", "The slab's two sides differ, so its energy and stress are their means, and any pair of numbers is in the order of the terminations.", "With a U, the d or f electrons at a face may have several states, and no other was sought.", "The slab is bare and stoichiometric. A learned potential (PET-OMat) chose its cut.", "The remaining notes are on the crystal's structure and ground state.", "In our tests on oxides, the gap in r²SCAN with a U missed measured ones by 0.5 eV on average, and was about as often too wide as too narrow.", "r²SCAN+U can choose the wrong magnetic order, or give one to a crystal that really has none."], "caution": "Some of these results are doubtful; see the notes after them.", "values": {"mean_surface_energy_J_per_m2": null, "ionisation_energy_eV": null, "electron_affinity_eV": null}, "structure": {"cell": {"a": 3.212, "c": 11.615}, "sites": [["Ga", "2c", "1/3", "2/3", 0.25], ["V", "2a", 0, 0, 0], ["O", "2b", 0, 0, 0.25], ["O", "4f", "1/3", "2/3", 0.0805]], "relaxed_in": "r²SCAN+U (U = 1 eV on V)", "starting_structure": "a calculated one from the Alexandria database", "slab": {"atoms": 120, "thickness_A": 16.2, "surface_cell": {"a": 6.42, "b": 12.05, "gamma": 82.3}}}, "ground_state": {"method": "r²SCAN+U", "program": "dft", "energy_above_hull_meV_per_atom": 63, "magnetic_order": "ferromagnetic", "kind_of_order_is_decided_in_this_method": false}, "notes_on_the_results": {"notes": ["As cut, the slab has an electric field inside, from a polar cut or from charge that passes between its sides, and it wasn't relaxed. Another termination of this face needn't have one. Such a field tilts a slab's levels, and makes its energy depend on its thickness. So its figures are unreliable, and none is given as a value.", "The cut breaks 10.4 V–O (2.08 Å) and 7.8 Ga–O (1.85 to 1.97 Å) bonds per nm², for the two new faces together.", "The remaining notes are on the crystal's structure and ground state.", "The crystal lies 63 meV per atom above another structure of this formula, one from our own calculations in space group C2/c.", "The magnetic order is undecided, since the lowest states are too close to rank with confidence.", "The gap depends on the order: in r²SCAN+U and on the same k-points, another state, with opposed spins and no net moment, has a gap that is 0.09 eV wider."], "on_the_method": {"known_error": "None applies, since it gives no value."}}, "run_times": {"this_property": ["The learned potential PET-OMat, first guess at the structure, which DFT may not use (10 atoms): 16 s on 4 vCPUs (AMD EPYC).", "The learned potential PET-OMat, screening and relaxations of candidate slabs, 4 runs: from 1.8 min (at most 96 atoms, 1 face) to 5.8 min (at most 200 atoms, 1 face) on 16 vCPUs, summing to 14 min.", "r²SCAN+U single point, 11 runs (spin-polarised): from 43 s (20 atoms, 28 k-points, cell with vacuum) to 16 min (40 atoms, 170 k-points, cell with vacuum) on 16 vCPUs (Intel Xeon), summing to 44 min.", "r²SCAN+U single point, 4 runs (20 atoms, spin-polarised): from 28 s (84 k-points) to 55 s (12 k-points, cell with vacuum) on 4 vCPUs (Intel Xeon), summing to 2.8 min.", "r²SCAN+U single point (120 atoms, 45 k-points, spin-polarised, cell with vacuum): 24 min on 32 vCPUs (Intel Xeon).", "r²SCAN+U relaxation in a fixed cell, 8 runs (spin-polarised): from 47 s (20 atoms, 15 k-points, cell with vacuum, 8 steps) to 10 min (120 atoms, 6 k-points, cell with vacuum, 6 steps) on 16 vCPUs (Intel Xeon), summing to 29 min.", "r²SCAN+U single point with band energies, 2 runs (spin-polarised, cell with vacuum): 3.8 min (40 atoms, 28 k-points, bands at 53 k-points) and 6.2 min (120 atoms, 8 k-points, bands at 17 k-points) on 16 vCPUs (Intel Xeon).", "r²SCAN+U single point with band energies (10 atoms, 98 k-points, bands at 1 k-point, spin-polarised): 9 s on 4 vCPUs (Intel Xeon).", "HSE06 single point with band energies (10 atoms, 98 k-points, bands at 3 k-points, spin-polarised): 19 s on 16 vCPUs (Intel Xeon).", "HSE06 single point (80 atoms, 4 k-points, spin-polarised, cell with vacuum): 1.7 h on 32 vCPUs (Intel Xeon).", "HSE06 single point (20 atoms, 12 k-points, spin-polarised, cell with vacuum): 15 min on 16 vCPUs (Intel Xeon).", "Together these used 97 vCPU-hours.", "These runs were for 5 cuts of its faces together."]}}